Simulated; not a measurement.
{"formula": "Nb7Ru6B8", "space_group": "P6/m", "property": "plasma frequency and Fermi velocity", "method": {"name": "r²SCAN", "program": "The DFT code and BoltzTraP2 26.3.1", "known_error": "In our tests on 28 metals, its plasma frequencies missed the measured ones by 13% in the median and were mostly too high, most of all in the magnets Fe and FeSn, at 1.7 and 2.6 times the measured."}, "notes": ["BoltzTraP2 interpolated the bands from 748 irreducible k-points. The sums over the Fermi surface are at 300 K, without spin–orbit coupling. The plasma frequency is Drude's, unscreened. All electrons are taken to have one mean free path λ, which isn't calculated. Correlations that make electrons heavier are left out."], "structure": {"cell": {"a": 9.548, "c": 3.111}, "sites": [["Nb", "1a", 0, 0, 0], ["Nb", "6j", 0.0863, 0.3629, 0], ["Ru", "6k", 0.1543, 0.6404, 0.5], ["B", "2c", "1/3", "2/3", 0], ["B", "6k", 0.0653, 0.8467, 0.5]], "relaxed_in": "r²SCAN", "starting_structure": "a calculated one from the Materials Project"}, "values": {"plasma_frequency_eV": 2.46, "rms_fermi_velocity_1e5_m_per_s": 2.58, "resistivity_times_mean_free_path_1e-16_ohm_m2": 24.2, "lowest_plasma_frequency_eV": 1.7, "highest_plasma_frequency_eV": 3.51, "resistivity_times_mean_free_path_along_best_axis_1e-16_ohm_m2": 12.9, "resistivity_times_mean_free_path_along_worst_axis_1e-16_ohm_m2": 43.0}, "ground_state": {"method": "r²SCAN", "program": "dft", "energy_above_hull_meV_per_atom": 0, "magnetic_order": "none"}, "notes_on_the_results": {"notes": ["The plasma frequency is 1.70 eV in the ab plane and 3.51 along c, with a root mean square of 2.46.", "The resistivity times λ is 43.0 × 10⁻¹⁶ Ω m² in the ab plane and 12.9 along c, with a harmonic mean of 24.2."]}, "run_times": {"this_property": ["r²SCAN single point with band energies, 7 runs (21 atoms, 208 k-points): from 9 s (bands at 40 k-points) to 29 s (bands at 748 k-points) on 16 vCPUs (AMD EPYC), summing to 2.3 min.", "BoltzTraP2, band interpolation and Boltzmann transport, 4 runs (21 atoms, 8 bands): from 3 s (40 irreducible k-points) to 6 s (748 irreducible k-points) on 4 vCPUs (AMD EPYC), summing to 16 s.", "Together these used 38 vCPU-minutes."]}}